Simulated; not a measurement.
{"formula": "Zr2AuAl2", "space_group": "C2/m", "property": "optical response and colour of a metal", "method": {"name": "r²SCAN", "program": "dft", "known_error": "In our tests on 21 metals, its reflectance near 633 nm missed the measured one by 4 percentage points in the median, but by 19 to 28 in copper, TiN and AuAl₂, and in an earlier test by 38 in VN."}, "notes": ["The spectrum is that of independent particles, without local fields or spin–orbit coupling. The free electrons' damping isn't calculated, but taken as 0.1 eV. The transitions between bands are smeared by 0.1 eV, and their lifetimes, which would smooth peaks and dips, are left out.", "A reflectance is a flat surface's at normal incidence, and the colour is that of its mirror reflection in daylight. They and ε are means over polarisations. The film is free-standing and has that mean ε, and the sunlight is AM1.5G. The sphere is far smaller than the wavelength, and a value for a range is a mean over photon energy.", "r²SCAN puts the filled d bands of Au too high, so any transitions from them begin too low, in a true metal by some tenths of an eV.", "The lowest plasmon is taken as the first energy at which ε₁ rises through zero with an ε₂ under 2, or under 5 if that zero is sharp. The strongest peak of energy loss can lie far higher. Over 8 eV ε₁ often grazes zero, so the plasmon can be many eV wide, and another zero could have counted. Its energy hasn't been tested against measurement."], "caution": "The crystal's structure or ground state is in some doubt; see the notes after the results.", "values": {"unscreened_plasma_energy_of_free_electrons_eV": 3.07, "least_unscreened_plasma_energy_over_polarisations_eV": 2.8, "polarisation_of_plasmon_and_onset": "in the direction in which the crystal conducts best", "lowest_plasmon_eV": 15.44, "interband_onset_eV": null, "reflectance_percent": {"450 nm": 45, "550 nm": 47, "633 nm": 53, "650 nm": 54}, "permittivity_at_633_nm": {"ε1": -1.9, "ε2": 17}, "interband_ε2": {"0.5 eV": 64, "0.75 eV": 42, "1 eV": 37, "1.25 eV": 29, "1.5 eV": 21, "2 eV": 16, "3 eV": 12, "5 eV": 10}, "plasmonic_quality_−ε1/ε2_at_633_nm": 0.11, "colour_CIELAB": {"L*": 75, "a*": 3, "b*": 3, "C*": 5}, "sunlight_absorbed_by_an_opaque_piece_percent": 45, "daylight_through_a_10_nm_film_percent": 31, "width_of_hyperbolic_range_eV": 0.0, "absorption_of_a_small_sphere_in_water_um2_per_um3": {"400 to 700 nm": 17, "700 to 1350 nm": 5.7}, "mean_interband_ε2_from_800_to_2500_nm": 37}, "structure": {"cell": {"a": 10.306, "b": 4.2, "c": 9.914, "beta": 116.74}, "sites": [["Zr", "4i", 0.0067, 0, 0.1823], ["Zr", "4i", 0.1796, 0, 0.5973], ["Au", "4i", 0.2832, 0, 0.1613], ["Al", "4i", 0.359, 0, 0.9401], ["Al", "4i", 0.4676, 0, 0.6133]], "relaxed_in": "r²SCAN", "starting_structure": "a calculated one from the Alexandria database"}, "ground_state": {"method": "r²SCAN", "program": "dft", "energy_above_hull_meV_per_atom": 33, "magnetic_order": "none"}, "notes_on_the_results": {"notes": ["The free electrons' plasma energy is 3.07 eV (3.5 at 22° from c, 2.8 at 49° from a and 2.8 along b). The plasmon is given for light polarised in the direction in which the crystal conducts best. That polarisation's ε₁ first rises through zero at 2.07 eV, but with an ε₂ of 13 that is too damped to count as a plasmon. The lowest zero that is sharp, or has little loss, is the plasmon at 15.44 eV.", "For light polarised in the direction in which the crystal conducts best, the ε₂ of the transitions between bands is already over 1 at 0.3 eV, the lowest energy that is looked at, so no onset is given. A clear window, in which it stays under 1 just above the plasmon, is looked for only where the plasmon lies under 5 eV.", "At 633 nm, depending on the polarisation, the reflectance runs from 49 to 57%, a contrast of 9 points by the unrounded values.", "The absorption of a small sphere of it in water has no strong, clear peak between 0.5 and 5 eV, but rises to 41 μm² per μm³ by 5 eV. The sphere's plasmon needs ε₁ near −3.5 and a small ε₂.", "From 0.38 eV to 1.90 eV, ε₁ is negative for one polarisation and positive for another, and that is the widest of several such stretches. But to count as hyperbolic it has to be larger in size than ε₂ in both, and no such range is 0.05 eV wide. Within that stretch it comes nearest at 0.84 eV, where ε is −22 + 49i at 18° from c and 17 + 40i at 44° from a.", "The remaining notes are on the crystal's structure and ground state.", "Another structure of this formula, one from OQMD in space group P4/mbm, lies 26 meV per atom below the crystal."]}, "run_times": {"this_property": ["r²SCAN single point with independent-particle optics (10 atoms, 320 k-points, 160-point k-mesh for the optics, 126 bands, k·p interpolation between the k-points): 30 s on 16 vCPUs (AMD EPYC)."]}}